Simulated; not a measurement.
{"formula": "Ca4TiN4", "space_group": "P-1", "property": "orbital make-up of the electronic states", "method": {"name": "r²SCAN, with Löwdin's projections of the states", "program": "our DFT code", "known_error": "In our tests on 61 crystals, our DFT code and VASP agreed within 0.05 eV on a centre and 1 point on a share nine times in ten, but another choice of orbitals often changes a share by 10 to 60% of itself, and typically moves a centre by 0.1 eV, or by 0.3 for an early metal's d and 0.7 for a metal's p."}, "notes": ["Our DFT code projects the states on free atoms' orbitals, made orthogonal by Löwdin's method, and our own script averages over energy, so counts and shares are approximate.", "A shell's centre is the mean energy of the middle 80% of its filled states, over all its element's atoms, and its marks are the means around their 10% and 90% points. Its count includes its share of the bonds, so a formally empty shell has one too.", "What a shell has below the lowest energy that is counted, as in the 2s bands of N, O and F, is left out, so its count can be short.", "Energies are from the valence-band top, and states are counted down to −12 eV. A shell may have gaps between its marks, so its centre is a mean and needn't be a level. Weight in a distant band can pull a mark far out, and the centre too.", "The shares of the highest filled and the lowest empty state are means over any states that are degenerate with them. Those within 0.3 eV can differ, since a flatter band nearby can outweigh that state.", "The empty d shell of Ca is projected on for the shares, and not for the counts.", "The d shell of Ca is wide enough to take in part of the neighbours' states, so its weight in the filled states can be too high.", "The remaining notes are on the crystal's structure and ground state.", "The gap in r²SCAN is typically 20 to 30% too narrow, by our tests."], "caution": "Some of these results are doubtful; see the notes after them.", "structure": {"cell": {"a": 5.972, "b": 6.008, "c": 8.957, "alpha": 71.68, "beta": 79.55, "gamma": 67.97}, "sites": [["Ca", "2i", 0.2287, 0.4204, 0.3231], ["Ca", "2i", 0.2358, 0.9542, 0.1063], ["Ca", "2i", 0.2611, 0.7703, 0.5188], ["Ca", "2i", 0.2706, 0.5191, 0.9273], ["Ti", "2i", 0.284, 0.1523, 0.7435], ["N", "2i", 0.0295, 0.2916, 0.8898], ["N", "2i", 0.1186, 0.1674, 0.5718], ["N", "2i", 0.482, 0.3649, 0.696], ["N", "2i", 0.487, 0.824, 0.8639]], "relaxed_in": "r²SCAN", "starting_structure": "a measured one from the Crystallography Open Database"}, "values": {"filled_shells": {"Ti 3d": {"electrons_per_atom": 2.4, "centre_eV": -1.73, "lower_mark_eV": -2.5, "upper_mark_eV": -1.2}, "N 2p": {"electrons_per_atom": 4.6, "centre_eV": -1.31, "lower_mark_eV": -2.3, "upper_mark_eV": -0.4}}, "shares_within_0.3_eV_of_the_valence_band_top_percent": {"N 2p": 84, "Ca 3d": 12, "Ti 3d": 1, "the rest": 3}, "shares_within_0.3_eV_of_the_conduction_band_bottom_percent": {"Ca 3d": 34, "N 2p": 6, "Ti 3d": 4, "the rest": 56}, "shares_of_the_highest_filled_state_percent": {"N 2p": 87, "Ca 3d": 9, "Ti 3d": 1, "the rest": 4}, "shares_of_the_lowest_empty_state_percent": {"Ca 3d": 30, "N 2p": 3, "Ti 3d": 1, "the rest": 66}}, "ground_state": {"method": "r²SCAN", "program": "our DFT code", "energy_above_hull_meV_per_atom": 0, "magnetic_order": "none"}, "notes_on_the_results": {"notes": ["The rest of the states lies in shells that aren't named, such as most elements' outer s, or in no orbital, as between the atoms. At the conduction-band bottom it is so large that the named shells are a poor description. Most metals' empty p shells aren't projected on, so their neighbours' counts and shares take in part of that weight."]}, "run_times": {"this_property": ["Our DFT code, r²SCAN single point with density of states, 2 runs (18 atoms, 75 k-points, 770-point k-mesh for the density of states): 62 to 72 s each on 16 vCPUs (Intel Xeon).", "Of these, the runs added for the analysis of the shells used 17 vCPU-minutes.", "Of these, the runs added for the analysis of the band edges used 19 vCPU-minutes."]}}